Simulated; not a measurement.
{"formula": "CaLa3Sn12", "space_group": "P4/mmm", "property": "Bader charges", "method": {"name": "r²SCAN, with Bader's analysis of the density", "program": "our DFT code", "known_error": "In our tests on over 100 crystals, our DFT code's and VASP's mean charges of an element differed by 0.01 e in the median, and by about 0.3 e at most, in perchlorates, where our DFT code's match a calculation with all the electrons."}, "notes": ["Sites are numbered by element in the order of the structure's list, and are given only where an element's atoms differ by 0.05 e or more.", "A Bader charge is not an oxidation state: in a salt it's usually smaller, and in an alloy it also counts how the atoms share the space.", "Our own script averages the atoms' charges, and gives any maximum of the density on a bond between two like atoms of a non-metal or metalloid to those atoms.", "Electrons between the atoms, as in an electride, count as an atom's unless the density has a maximum there.", "The values leave out spin–orbit coupling.", "The remaining notes are on the crystal's structure and ground state.", "r²SCAN puts grey tin, the reference for Sn, about 0.1 eV per atom too far below white tin, the metal (against the real difference in Mehl et al., arXiv:2010.07168). So a metal's formation energy can be about 0.1 eV too high for each Sn atom, as our fit to measured intermetallics also finds, with a wide scatter. That changes its energy above the hull only where elemental Sn is a competing phase."], "structure": {"cell": {"a": 4.782, "c": 19.159}, "sites": [["Ca", "1a", 0, 0, 0], ["La", "1b", 0, 0, 0.5], ["La", "2g", 0, 0, 0.2498], ["Sn", "1c", 0.5, 0.5, 0], ["Sn", "1d", 0.5, 0.5, 0.5], ["Sn", "2h", 0.5, 0.5, 0.2478], ["Sn", "4i", 0, 0.5, 0.1216], ["Sn", "4i", 0, 0.5, 0.3741]], "relaxed_in": "r²SCAN", "starting_structure": "a calculated one from the Alexandria database"}, "values": {"mean_charges_e": {"Ca": 1.33, "La": 1.34, "Sn": -0.45}, "charges_of_unlike_sites_e": {"Sn1": -0.41, "Sn2": -0.46, "Sn3": -0.46, "Sn4": -0.44, "Sn5": -0.45}, "mean_basin_volumes_Å3": {"Ca": 14.4, "La": 23.0, "Sn": 29.6}}, "ground_state": {"method": "r²SCAN", "program": "our DFT code", "energy_above_hull_meV_per_atom": 15, "magnetic_order": "none"}, "run_times": {"this_property": ["Our DFT code, r²SCAN single point with Bader charges (16 atoms, 484 k-points): 27 s on 16 vCPUs (AMD EPYC)."]}}